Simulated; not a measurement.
{"formula": "Sc8Fe2In", "space_group": "Imm2", "property": "plasma frequency and Fermi velocity", "method": {"name": "r²SCAN", "program": "The DFT code and BoltzTraP2 26.3.1", "known_error": "In our tests on 28 metals, its plasma frequencies missed the measured ones by 13% in the median and were mostly too high, most of all in the magnets Fe and FeSn, at 1.7 and 2.6 times the measured."}, "notes": ["BoltzTraP2 interpolated the bands from 1098 irreducible k-points. The sums over the Fermi surface are at 300 K, without spin–orbit coupling, averaged over magnetic domains. The plasma frequency is Drude's, unscreened. All electrons are taken to have one mean free path λ, which isn't calculated. Correlations that make electrons heavier are left out.", "These are the figures of the magnetic order that is given, and can change much with that order.", "The remaining notes are on the crystal's structure and ground state.", "r²SCAN puts the magnetic metals Cr, Fe and Co too low in energy beside many of their compounds, so one that has been made can seem unstable, most of all where that element is among its competing phases.", "r²SCAN can give a metal moments that are too large, or that the real one lacks, and can choose the wrong order."], "caution": "The crystal's structure or ground state is in some doubt; see the notes after the results.", "structure": {"cell": {"a": 4.903, "b": 14.682, "c": 6.481}, "sites": [["Sc", "2a", 0, 0, 0], ["Sc", "2b", 0, 0.5, 0.2392], ["Sc", "4d", 0, 0.1716, 0.6587], ["Sc", "4d", 0, 0.208, 0.1208], ["Sc", "4d", 0, 0.3863, 0.8001], ["Fe", "4d", 0, 0.3348, 0.4236], ["In", "2a", 0, 0, 0.4418]], "relaxed_in": "r²SCAN", "starting_structure": "a calculated one from the Alexandria database"}, "values": {"plasma_frequency_eV": 0.99, "rms_fermi_velocity_1e5_m_per_s": 0.97, "resistivity_times_mean_free_path_1e-16_ohm_m2": 54.1, "lowest_plasma_frequency_eV": 0.66, "highest_plasma_frequency_eV": 1.17, "resistivity_times_mean_free_path_along_best_axis_1e-16_ohm_m2": 43.4, "resistivity_times_mean_free_path_along_worst_axis_1e-16_ohm_m2": 97.7}, "ground_state": {"method": "r²SCAN", "program": "dft", "energy_above_hull_meV_per_atom": 109, "magnetic_order": "antiferromagnetic"}, "notes_on_the_results": {"notes": ["The plasma frequency is 1.17 eV along c, 1.08 along a and 0.66 along b, with a root mean square of 0.99. On their own k-mesh, these sums have 0.86 states per eV and atom at the Fermi level.", "The resistivity times λ is 43.4 × 10⁻¹⁶ Ω m² along c, 45.0 along a and 97.7 along b, with a harmonic mean of 54.1.", "The remaining notes are on the crystal's structure and ground state.", "In its magnetic order, a distortion shifts atoms by up to 0.08 Å, which is averaged out in the structure that is given."]}, "run_times": {"this_property": ["r²SCAN single point with band energies, 9 runs (22 atoms, 192 k-points, spin-polarised): from 2.8 min (bands at 63 k-points) to 7.2 min (bands at 366 k-points) on 16 vCPUs (AMD EPYC), summing to 53 min.", "BoltzTraP2, band interpolation and Boltzmann transport, 4 runs (22 atoms): from 5 s (22 bands, 63 irreducible k-points) to 12 s (24 bands, 1,098 irreducible k-points) on 4 vCPUs (AMD EPYC), summing to 28 s.", "Together these used 14 vCPU-hours."]}}